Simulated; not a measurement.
{"series": "the reactions of one O vacancy (at O65, a vacancy of O) in a stack of amorphous HfO₂ on amorphous InGaZnO₄, by the reagent", "what_changes": "the reagent", "about": "These values are gathered from the members' own records, and the series may have further members that aren't given here. A pair of members is compared in the methods that have both. The methods disagree on it if two put it in opposite orders, each by more than any stated margin, and it's otherwise too close to tell if one is within that margin. Signs are counted likewise. A percentage is null where the mean size is within the margin. Agreement between methods doesn't show that they're right.", "quantities": [{"quantity": "the barrier from the start, in eV", "methods_and_checks": [{"for": ["H that leaves", "a proton that strips its H"], "about": "Plane-wave PAW DFT, with waves that fade out about a cutoff of 510 eV and end at 561, the one k-point (¼, ¼, ¼) and 0.01 eV of Gaussian smearing. A learned potential proposed each route, and r²SCAN and HSE06 each relaxed its ends and its elastic band, unless a member's note says otherwise. The other hybrids are single points on HSE06's path, and the other functionals on r²SCAN's. Each member has its own lowest route, so the partner atoms can differ, as well as what the series changes. A route has a start and an end. Each is this route's own local minimum, with the reactants or the products side by side, and their lowest form can lie well under it. Against 10 measured activation energies of H₂'s reaction with dangling bonds and of the H's loss, with zero-point terms, HSE06 was 0.35 eV off on average (16% of their size). That missed our marks, but beat predicting no change between like cases. The others' mean misses were: HISS 0.36 eV (17%), r²SCAN 0.39 eV (18%). At the Si and Ge of a channel, its barriers counted from H₂ in the gas were on average 0.33 eV too low (21%), and its energies to free an H atom 0.48 eV too high (18%). Some of the measured barriers count from H₂ dissolved in the oxide, which could move that first error by 0.1 eV (6%) either way. Those are all in Si, SiGe, SiC or SiO₂, and no other material's, passivant's or step's energy was checked."}, {"for": ["H₂"], "about": "Plane-wave PAW DFT, with waves that fade out about a cutoff of 510 eV and end at 561, the one k-point (¼, ¼, ¼) and 0.01 eV of Gaussian smearing. A learned potential proposed each route, and r²SCAN and HSE06 each relaxed its ends and its elastic band, unless a member's note says otherwise. The other hybrids are single points on HSE06's path, and the other functionals on r²SCAN's. Each member has its own lowest route, so the partner atoms can differ, as well as what the series changes. A route has a start and an end. Each is this route's own local minimum, with the reactants or the products side by side, and their lowest form can lie well under it. A site alone was relaxed once from the clean stack's structure, with no search for lower forms. Against 10 measured activation energies of H₂'s reaction with dangling bonds and of the H's loss, with zero-point terms, HSE06 was 0.35 eV off on average (16% of their size). That missed our marks, but beat predicting no change between like cases. The others' mean misses were: HISS 0.36 eV (17%), r²SCAN 0.39 eV (18%). At the Si and Ge of a channel, its barriers counted from H₂ in the gas were on average 0.33 eV too low (21%), and its energies to free an H atom 0.48 eV too high (18%). Some of the measured barriers count from H₂ dissolved in the oxide, which could move that first error by 0.1 eV (6%) either way. Those are all in Si, SiGe, SiC or SiO₂, and no other material's, passivant's or step's energy was checked."}], "members": [{"member": "H that leaves", "note": "The step is H in the O vacancy → the vacancy + H on a nearby anion, in a cell of charge +1. The two paths differ in whether Ga14–O236, Ga19–O121 and Zn54–O236 change, so some of the functionals' spread may come from that.", "HSE06": 1.34, "HISS": 1.55, "r²SCAN": 1.35}, {"member": "H₂", "note": "The step is the O vacancy + H₂ → 2 H on its cations. In HSE06 and r²SCAN the program warned that an end may lie above its minimum, which would make the barrier from it too low. In HSE06 the path passes a well of at least 0.40 eV, so it is more than one step, and only one of its tops was climbed. In HSE06 the path dips at least 0.12 eV under its end on that side of the top, so the barrier from that dip is higher. In r²SCAN the path passes a well of at least 0.62 eV, so it is more than one step, and only one of its tops was climbed. In r²SCAN the path dips at least 0.59 eV under its start on that side of the top, so the barrier from that dip is higher. In r²SCAN the path dips at least 0.06 eV under its end on that side of the top, so the barrier from that dip is higher. In r²SCAN another route's start, with the reactants placed otherwise, lies 0.41 eV under this one's, so the barrier from there is that much higher. In r²SCAN another route's end, with the products placed otherwise, lies 0.14 eV under this one's, so the barrier from there is that much higher. An H lies between its bonds at only one of HSE06's and r²SCAN's tops. So r²SCAN's zero-point terms may not suit the hybrids' barriers, and neither the hybrids' rates nor an isotope ratio is given.", "HSE06": 0.23, "HISS": 0.25, "r²SCAN": 0.2, "r²SCAN+rVV10": 0.23, "RPBE": 0.49}, {"member": "a proton that strips its H", "note": "The step is H in the O vacancy + H on a nearby anion → the vacancy + H₂, in a cell of charge +2. In HSE06 and r²SCAN the end reacted as it relaxed, so it was relaxed again with Ga17–H261, Ga9–H261 and In25–H261 held apart, at about a learned potential's distance. It is no minimum, and energies that count from it depend on that distance. In HSE06 and r²SCAN the end's H₂ is stretched, so it is bound to the site and not free. In HSE06 and r²SCAN the program warned that the band's barrier is doubtful. In HSE06 and r²SCAN no point of the path is higher than its end, which stands for the top.", "HSE06": 1.62, "HISS": 1.59, "r²SCAN": 1.56}], "agreement": {"margin": 0.05, "all methods": {"on_each_member's_sign": {"agree": 3, "disagree": 0}, "on_each_pair's_order": {"agree": 2, "disagree": 0, "too_close_to_tell": 1}}, "HISS against HSE06": {"on_each_member's_sign": {"agree": 3, "disagree": 0}, "on_each_pair's_order": {"agree": 2, "disagree": 0, "too_close_to_tell": 1}, "mean_difference": 0.0667, "mean_absolute_difference_as_percent_of_the_mean_size": 8.2, "mean_absolute_difference_in_changes_between_members_as_percent_of_their_mean_size": 17.3}, "r²SCAN against HSE06": {"on_each_member's_sign": {"agree": 3, "disagree": 0}, "on_each_pair's_order": {"agree": 3, "disagree": 0}, "mean_difference": -0.0267, "mean_absolute_difference_as_percent_of_the_mean_size": 3.1, "mean_absolute_difference_in_changes_between_members_as_percent_of_their_mean_size": 5.0}}}, {"quantity": "the reverse barrier, in eV", "methods_and_checks": [{"for": ["H that leaves", "a proton that strips its H"], "about": "Plane-wave PAW DFT, with waves that fade out about a cutoff of 510 eV and end at 561, the one k-point (¼, ¼, ¼) and 0.01 eV of Gaussian smearing. A learned potential proposed each route, and r²SCAN and HSE06 each relaxed its ends and its elastic band, unless a member's note says otherwise. The other hybrids are single points on HSE06's path, and the other functionals on r²SCAN's. Each member has its own lowest route, so the partner atoms can differ, as well as what the series changes. A route has a start and an end. Each is this route's own local minimum, with the reactants or the products side by side, and their lowest form can lie well under it. Against 10 measured activation energies of H₂'s reaction with dangling bonds and of the H's loss, with zero-point terms, HSE06 was 0.35 eV off on average (16% of their size). That missed our marks, but beat predicting no change between like cases. The others' mean misses were: HISS 0.36 eV (17%), r²SCAN 0.39 eV (18%). At the Si and Ge of a channel, its barriers counted from H₂ in the gas were on average 0.33 eV too low (21%), and its energies to free an H atom 0.48 eV too high (18%). Some of the measured barriers count from H₂ dissolved in the oxide, which could move that first error by 0.1 eV (6%) either way. Those are all in Si, SiGe, SiC or SiO₂, and no other material's, passivant's or step's energy was checked."}, {"for": ["H₂"], "about": "Plane-wave PAW DFT, with waves that fade out about a cutoff of 510 eV and end at 561, the one k-point (¼, ¼, ¼) and 0.01 eV of Gaussian smearing. A learned potential proposed each route, and r²SCAN and HSE06 each relaxed its ends and its elastic band, unless a member's note says otherwise. The other hybrids are single points on HSE06's path, and the other functionals on r²SCAN's. Each member has its own lowest route, so the partner atoms can differ, as well as what the series changes. A route has a start and an end. Each is this route's own local minimum, with the reactants or the products side by side, and their lowest form can lie well under it. A site alone was relaxed once from the clean stack's structure, with no search for lower forms. Against 10 measured activation energies of H₂'s reaction with dangling bonds and of the H's loss, with zero-point terms, HSE06 was 0.35 eV off on average (16% of their size). That missed our marks, but beat predicting no change between like cases. The others' mean misses were: HISS 0.36 eV (17%), r²SCAN 0.39 eV (18%). At the Si and Ge of a channel, its barriers counted from H₂ in the gas were on average 0.33 eV too low (21%), and its energies to free an H atom 0.48 eV too high (18%). Some of the measured barriers count from H₂ dissolved in the oxide, which could move that first error by 0.1 eV (6%) either way. Those are all in Si, SiGe, SiC or SiO₂, and no other material's, passivant's or step's energy was checked."}], "members": [{"member": "H that leaves", "note": "The step is H in the O vacancy → the vacancy + H on a nearby anion, in a cell of charge +1. The two paths differ in whether Ga14–O236, Ga19–O121 and Zn54–O236 change, so some of the functionals' spread may come from that.", "HSE06": 1.81, "HISS": 2.24, "r²SCAN": 1.56}, {"member": "H₂", "note": "The step is the O vacancy + H₂ → 2 H on its cations. In HSE06 and r²SCAN the program warned that an end may lie above its minimum, which would make the barrier from it too low. In HSE06 the path passes a well of at least 0.40 eV, so it is more than one step, and only one of its tops was climbed. In HSE06 the path dips at least 0.12 eV under its end on that side of the top, so the barrier from that dip is higher. In r²SCAN the path passes a well of at least 0.62 eV, so it is more than one step, and only one of its tops was climbed. In r²SCAN the path dips at least 0.59 eV under its start on that side of the top, so the barrier from that dip is higher. In r²SCAN the path dips at least 0.06 eV under its end on that side of the top, so the barrier from that dip is higher. In r²SCAN another route's start, with the reactants placed otherwise, lies 0.41 eV under this one's, so the barrier from there is that much higher. In r²SCAN another route's end, with the products placed otherwise, lies 0.14 eV under this one's, so the barrier from there is that much higher. An H lies between its bonds at only one of HSE06's and r²SCAN's tops. So r²SCAN's zero-point terms may not suit the hybrids' barriers, and neither the hybrids' rates nor an isotope ratio is given.", "HSE06": 0.78, "HISS": 1.04, "r²SCAN": 0.69, "r²SCAN+rVV10": 0.69, "RPBE": 0.62}, {"member": "a proton that strips its H", "note": "The step is H in the O vacancy + H on a nearby anion → the vacancy + H₂, in a cell of charge +2. In HSE06 and r²SCAN the end reacted as it relaxed, so it was relaxed again with Ga17–H261, Ga9–H261 and In25–H261 held apart, at about a learned potential's distance. It is no minimum, and energies that count from it depend on that distance. In HSE06 and r²SCAN the end's H₂ is stretched, so it is bound to the site and not free. In HSE06 and r²SCAN the program warned that the band's barrier is doubtful. In HSE06 and r²SCAN no point of the path is higher than its end, which stands for the top.", "HSE06": 0.0, "HISS": 0.0, "r²SCAN": 0.0}], "agreement": {"margin": 0.05, "all methods": {"on_each_member's_sign": {"agree": 2, "disagree": 0, "too_close_to_tell": 1}, "on_each_pair's_order": {"agree": 3, "disagree": 0}}, "HISS against HSE06": {"on_each_member's_sign": {"agree": 2, "disagree": 0, "too_close_to_tell": 1}, "on_each_pair's_order": {"agree": 3, "disagree": 0}, "mean_difference": 0.23, "mean_absolute_difference_as_percent_of_the_mean_size": 26.6, "mean_absolute_difference_in_changes_between_members_as_percent_of_their_mean_size": 23.8}, "r²SCAN against HSE06": {"on_each_member's_sign": {"agree": 2, "disagree": 0, "too_close_to_tell": 1}, "on_each_pair's_order": {"agree": 3, "disagree": 0}, "mean_difference": -0.113, "mean_absolute_difference_as_percent_of_the_mean_size": 13.1, "mean_absolute_difference_in_changes_between_members_as_percent_of_their_mean_size": 13.8}}}, {"quantity": "the reaction energy, in eV", "methods_and_checks": [{"for": ["H that leaves", "a proton that strips its H"], "about": "Plane-wave PAW DFT, with waves that fade out about a cutoff of 510 eV and end at 561, the one k-point (¼, ¼, ¼) and 0.01 eV of Gaussian smearing. A learned potential proposed each route, and r²SCAN and HSE06 each relaxed its ends and its elastic band, unless a member's note says otherwise. The other hybrids are single points on HSE06's path, and the other functionals on r²SCAN's. Each member has its own lowest route, so the partner atoms can differ, as well as what the series changes. A route has a start and an end. Each is this route's own local minimum, with the reactants or the products side by side, and their lowest form can lie well under it. Against 10 measured activation energies of H₂'s reaction with dangling bonds and of the H's loss, with zero-point terms, HSE06 was 0.35 eV off on average (16% of their size). That missed our marks, but beat predicting no change between like cases. The others' mean misses were: HISS 0.36 eV (17%), r²SCAN 0.39 eV (18%). At the Si and Ge of a channel, its barriers counted from H₂ in the gas were on average 0.33 eV too low (21%), and its energies to free an H atom 0.48 eV too high (18%). Some of the measured barriers count from H₂ dissolved in the oxide, which could move that first error by 0.1 eV (6%) either way. Those are all in Si, SiGe, SiC or SiO₂, and no other material's, passivant's or step's energy was checked."}, {"for": ["H₂"], "about": "Plane-wave PAW DFT, with waves that fade out about a cutoff of 510 eV and end at 561, the one k-point (¼, ¼, ¼) and 0.01 eV of Gaussian smearing. A learned potential proposed each route, and r²SCAN and HSE06 each relaxed its ends and its elastic band, unless a member's note says otherwise. The other hybrids are single points on HSE06's path, and the other functionals on r²SCAN's. Each member has its own lowest route, so the partner atoms can differ, as well as what the series changes. A route has a start and an end. Each is this route's own local minimum, with the reactants or the products side by side, and their lowest form can lie well under it. A site alone was relaxed once from the clean stack's structure, with no search for lower forms. Against 10 measured activation energies of H₂'s reaction with dangling bonds and of the H's loss, with zero-point terms, HSE06 was 0.35 eV off on average (16% of their size). That missed our marks, but beat predicting no change between like cases. The others' mean misses were: HISS 0.36 eV (17%), r²SCAN 0.39 eV (18%). At the Si and Ge of a channel, its barriers counted from H₂ in the gas were on average 0.33 eV too low (21%), and its energies to free an H atom 0.48 eV too high (18%). Some of the measured barriers count from H₂ dissolved in the oxide, which could move that first error by 0.1 eV (6%) either way. Those are all in Si, SiGe, SiC or SiO₂, and no other material's, passivant's or step's energy was checked."}], "members": [{"member": "H that leaves", "note": "The step is H in the O vacancy → the vacancy + H on a nearby anion, in a cell of charge +1. The two paths differ in whether Ga14–O236, Ga19–O121 and Zn54–O236 change, so some of the functionals' spread may come from that.", "HSE06": -0.47, "HISS": -0.69, "r²SCAN": -0.21}, {"member": "H₂", "note": "The step is the O vacancy + H₂ → 2 H on its cations. In HSE06 and r²SCAN the program warned that an end may lie above its minimum, which would make the barrier from it too low. In HSE06 the path passes a well of at least 0.40 eV, so it is more than one step, and only one of its tops was climbed. In HSE06 the path dips at least 0.12 eV under its end on that side of the top, so the barrier from that dip is higher. In r²SCAN the path passes a well of at least 0.62 eV, so it is more than one step, and only one of its tops was climbed. In r²SCAN the path dips at least 0.59 eV under its start on that side of the top, so the barrier from that dip is higher. In r²SCAN the path dips at least 0.06 eV under its end on that side of the top, so the barrier from that dip is higher. In r²SCAN another route's start, with the reactants placed otherwise, lies 0.41 eV under this one's, so the barrier from there is that much higher. In r²SCAN another route's end, with the products placed otherwise, lies 0.14 eV under this one's, so the barrier from there is that much higher. An H lies between its bonds at only one of HSE06's and r²SCAN's tops. So r²SCAN's zero-point terms may not suit the hybrids' barriers, and neither the hybrids' rates nor an isotope ratio is given.", "HSE06": -0.55, "HISS": -0.8, "r²SCAN": -0.49, "r²SCAN+rVV10": -0.46, "RPBE": -0.12}, {"member": "a proton that strips its H", "note": "The step is H in the O vacancy + H on a nearby anion → the vacancy + H₂, in a cell of charge +2. In HSE06 and r²SCAN the end reacted as it relaxed, so it was relaxed again with Ga17–H261, Ga9–H261 and In25–H261 held apart, at about a learned potential's distance. It is no minimum, and energies that count from it depend on that distance. In HSE06 and r²SCAN the end's H₂ is stretched, so it is bound to the site and not free. In HSE06 and r²SCAN the program warned that the band's barrier is doubtful. In HSE06 and r²SCAN no point of the path is higher than its end, which stands for the top.", "HSE06": 1.62, "HISS": 1.59, "r²SCAN": 1.56}], "agreement": {"margin": 0.05, "all methods": {"on_each_member's_sign": {"agree": 3, "disagree": 0}, "on_each_pair's_order": {"agree": 3, "disagree": 0}}, "HISS against HSE06": {"on_each_member's_sign": {"agree": 3, "disagree": 0}, "on_each_pair's_order": {"agree": 3, "disagree": 0}, "mean_difference": -0.167, "mean_absolute_difference_as_percent_of_the_mean_size": 18.9, "mean_absolute_difference_in_changes_between_members_as_percent_of_their_mean_size": 10.1}, "r²SCAN against HSE06": {"on_each_member's_sign": {"agree": 3, "disagree": 0}, "on_each_pair's_order": {"agree": 3, "disagree": 0}, "mean_difference": 0.0867, "mean_absolute_difference_as_percent_of_the_mean_size": 14.4, "mean_absolute_difference_in_changes_between_members_as_percent_of_their_mean_size": 14.7}}}]}